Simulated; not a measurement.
{"formula": "BAs", "space_group": "F-43m", "property": "a dopant's or impurity's charge states, levels and formation energy", "of": {"defect": "Ga on B's site"}, "series": ["Guests on B's site in BAs (F-43m)", "Ga on B's site in different crystals"], "results": {"r²SCAN": {"method": {"name": "r²SCAN supercell at one k-point, searched from several starting structures in PBEsol, corrected for its size, and set against HSE06's band edges, with the energies of the states that are stable or nearly so from a larger supercell of 128 atoms at four k-points", "program": "VASP 6.6.1 for the supercells and the alignment of the band edges, and our DFT code for the host's permittivities, gap in HSE06 and competing phases, with our own scripts for the search, the relaxations and the size correction", "known_error": "As it's run here, against 16 measured levels of s and p elements on a site (12 in Si or Ge), this method was 0.09 eV off on average, or 7% of the gap (34% at worst), where guessing mid-gap is 31% off. That passed our mark. It gave no value for 2 more. The tests of the method as it's run here weren't blind: the calculation, and our rules for which values count, were refined after results on those cases had been seen, though nothing was fitted to them. Formation energies were checked only for 8 interstitial 3d metals in Si, and were 0.43 eV (16%) from measured ones on average, and mostly too low.", "formation_energies": "They are VASP's, all lowered by 0.03 eV, which is our DFT code's difference from it on single points at a charge of 0, each with its own elements. That is because VASP's PAW files here are lighter."}, "values": {"host_band_gap_in_HSE06_eV": 1.83, "stable_charges": [0], "transition_levels": [], "formation_energy_with_fermi_level_at_valence_band_top_eV": {"0": 1.67}, "formation_energy_with_fermi_level_in_mid_gap_eV": 1.67, "growth_for_these_energies": {"favours_the_defect": "most", "chemical_potentials_from_elements_at_0_K_eV": {"Ga": -0.9, "B": -0.24}, "in_equilibrium_with": ["the phases into which the crystal would decompose, in its place", "elemental As", "solid B₆As from the Materials Project", "solid GaAs from the Materials Project"]}}, "bader_charges": {"method": "Bader's partition of r²SCAN's density in our DFT code, on VASP's structures and spins, in units of e. They are usually much smaller than formal charges.", "by_the_cell's_charge": {"0": {"guest": 0.67, "atom_that_it_replaces": 0.21, "nearest_neighbours": [{"element": "As", "count": 4, "mean_charge": -0.38, "in_the_perfect_crystal": -0.21}]}}}, "second_code": {"method": "Our DFT code repeated the stable states in r²SCAN as single points on VASP's structures and spins, with its own PAW files and its own energies of the elements. It then searched each for a lower electronic state, with the spin free and the atoms held. The structures, the band edges, any change in a larger supercell and any hydrogen-like estimate are taken from the first calculation, so those aren't checked.", "formation_energy_from_the_elements_in_mid_gap": {"VASP_eV": 1.04, "dft_eV": 1.01, "difference_as_percent": -3.1}, "search_by_charge": {"0": "It found no state more than 0.05 eV lower."}}}, "HSE06": {"method": {"name": "HSE06 supercell at one k-point, with the atoms relaxed from where r²SCAN left them after a search in PBEsol, and corrected for its size, with r²SCAN's changes of energy in a larger supercell of 128 atoms at four k-points", "program": "Our DFT code, after the semilocal runs in VASP 6.6.1, with our own scripts for the search, the relaxations and the size correction", "known_error": "As it's run here, against 18 measured levels of s and p elements on a site (13 in Si or Ge), this method was 0.08 eV off on average, or 9% of the gap (36% at worst), and mostly too high, where guessing mid-gap is 32% off. That passed our mark. The tests of the method as it's run here weren't blind: the calculation, and our rules for which values count, were refined after results on those cases had been seen, though nothing was fitted to them."}, "values": {"host_band_gap_eV": 1.83, "stable_charges": [0], "transition_levels": []}}, "DD-RSH-CAM": {"method": {"name": "DD-RSH-CAM supercell at one k-point, with the atoms relaxed from where r²SCAN left them after a search in PBEsol, and corrected for its size, with r²SCAN's changes of energy in a larger supercell of 128 atoms at four k-points", "program": "Our DFT code, after the semilocal runs in VASP 6.6.1, with our own scripts for the search, the relaxations and the size correction", "known_error": "As it's run here, against 16 measured levels of s and p elements on a site (13 in Si or Ge), this method was 0.10 eV off on average, or 10% of the gap (42% at worst), and mostly too high, where guessing mid-gap is 31% off. That passed our mark. It gave no value for 2 more. The tests of the method as it's run here weren't blind: the calculation, and our rules for which values count, were refined after results on those cases had been seen, though nothing was fitted to them."}, "values": {"host_band_gap_eV": 1.79, "stable_charges": [0], "transition_levels": []}}}, "agreement": "The functionals r²SCAN, HSE06 and DD-RSH-CAM agree that this defect stays neutral, with no donor or acceptor level. These results aren't independent: the hybrids start from r²SCAN's structures and spins, or from each other's, and try no other charge, and r²SCAN takes HSE06's band edges.", "formation_energy_from_the_elements_in_mid_gap": {"about": "The guest comes from its element at 0 K, and any atom that it replaces returns to its own, so no compound limits their chemical potentials. The Fermi level is in the middle of HSE06's gap, and each method has its own lowest charge there. The elements have r²SCAN's structures and magnetic orders in each method, but for weak moments and moves worth under 0.05 eV, and any change that r²SCAN found in a larger supercell is added in each. Unless it's noted otherwise, the r²SCAN and rev-vdW-DF2 values are VASP's, shifted by our DFT code's difference from it on single points in r²SCAN. The HSE06 value comes from the same code and supercells as its levels, with no dispersion forces. The rev-vdW-DF2 value comes from single points in VASP on r²SCAN's structures and spins, at each charge within 0.5 eV of the lowest in r²SCAN. HSE06's and rev-vdW-DF2's formation energies haven't been checked against measurements.", "r²SCAN": {"program": "VASP, shifted towards our DFT code", "charge": 0, "energy_eV": 1.01}, "HSE06": {"program": "our DFT code", "charge": 0, "energy_eV": 1.03, "by_charge_with_fermi_level_at_valence_band_top_eV": {"0": 1.03}}, "rev-vdW-DF2": {"program": "VASP, shifted towards our DFT code", "charge": 0, "energy_eV": 1.19}, "agreement": {"on_the_sign": "they agree", "spread_eV": 0.18, "spread_as_percent_of_the_mean_size": 17}}, "explaining_quantities": {"about": "These are for the first supercell, and the charges that came out stable, except those whose energy is only an estimate. Each functional relaxes from the last one's structure, and stops once it's predicted to gain under 8 meV more (16 in r²SCAN, after its first step), so distances may be a few hundredths of an Å off its own minimum, or still the last one's. One k-point can split bonds that should be equal, by as much as 6% for a soft centre in a narrow gap, and so a splitting of that size doesn't show a real distortion. A guest's move off its site may be false too. Orbitals are Kohn–Sham ones at the supercell's one k-point, which misses the band edges, and count from that functional's own valence-band top with no correction for the cell's charge, so they aren't transition levels. The nearest atoms needn't all be bonded.", "host_band_edges_on_r²SCAN's_structure_with_the_mean_potentials_aligned": {"r²SCAN": {"valence_band_top_eV": 0.0, "conduction_band_bottom_eV": 1.37}, "HSE06": {"valence_band_top_eV": -0.3, "conduction_band_bottom_eV": 1.52}}, "host_static_permittivity_in_r²SCAN_principal_values": [9.4, 9.4, 9.4], "r²SCAN": {"moments_and_shares": "within VASP's atomic spheres", "nearest_atoms_of_the_replaced_atom_Å": {"As": [2.07, 2.07, 2.08, 2.08]}, "by_charge": {"0": {"nearest_atoms_Å": {"As": [2.27, 2.27, 2.27, 2.27]}, "guest_off_its_site_Å": 0.02, "largest_move_of_a_host_atom_Å": 0.21, "the_cell's_moment_μB": 0, "highest_filled_orbital": {"eV": -0.19, "percent_on_the_guest": 5}, "lowest_empty_orbital": {"eV": 1.93, "percent_on_the_guest": 3}}}}, "HSE06": {"moments_and_shares": "Hirshfeld's and Voronoi's, in our DFT code", "nearest_atoms_of_the_replaced_atom_Å": {"As": [2.07, 2.07, 2.08, 2.08]}, "by_charge": {"0": {"nearest_atoms_Å": {"As": [2.28, 2.28, 2.29, 2.29]}, "guest_off_its_site_Å": 0.02, "largest_move_of_a_host_atom_Å": 0.23, "the_cell's_moment_μB": 0, "highest_filled_orbital": {"eV": -0.26, "percent_on_the_guest": 4}, "lowest_empty_orbital": {"eV": 2.4, "percent_on_the_guest": 2}}}}, "DD-RSH-CAM": {"moments_and_shares": "Hirshfeld's and Voronoi's, in our DFT code", "nearest_atoms_of_the_replaced_atom_Å": {"As": [2.07, 2.07, 2.08, 2.08]}, "by_charge": {"0": {"nearest_atoms_Å": {"As": [2.28, 2.28, 2.28, 2.28]}, "guest_off_its_site_Å": 0.02, "largest_move_of_a_host_atom_Å": 0.22, "the_cell's_moment_μB": 0, "highest_filled_orbital": {"eV": -0.25, "percent_on_the_guest": 4}, "lowest_empty_orbital": {"eV": 2.35, "percent_on_the_guest": 2}}}}}, "structure": {"host": {"relaxed_in": "r²SCAN", "relaxed_by": "our DFT code", "cell": {"a": 4.784}, "sites": [["B", "4a", 0, 0, 0], ["As", "4c", 0.25, 0.25, 0.25]], "starting_structure": "a measured one from the Crystallography Open Database"}, "defect_in_r²SCAN": {"supercell_vectors_Å": [[-7.177, 0.0, 7.177], [0.0, 7.177, 7.177], [-7.177, 7.177, 0.0]], "the_16_nearest_atoms_from_the_guest_by_charge_Å": {"0": [["As", 1.3, 1.31, 1.32], ["As", -1.3, -1.31, 1.32], ["As", 1.32, -1.32, -1.3], ["As", -1.32, 1.32, -1.3], ["B", 0.01, -2.42, -2.4], ["B", -0.01, 2.42, -2.4], ["B", 2.42, -0.01, -2.4], ["B", -2.42, 0.01, -2.4], ["B", -2.42, 2.42, 0.02], ["B", 2.41, -2.42, 0.02], ["B", 2.42, 2.42, 0.03], ["B", -2.42, -2.42, 0.03], ["B", 0.0, 2.42, 2.44], ["B", 2.41, 0.0, 2.44], ["B", 0.0, -2.42, 2.44], ["B", -2.42, 0.0, 2.44]]}}}, "notes": {"on all the methods": ["Charges from +2 to −2 were calculated, in a supercell of 54 atoms whose images lie 10.1 Å apart. There, at one mean-value k-point, away from Γ, VASP relaxed 19 defect structures with PBEsol, and then, with r²SCAN, the best at each charge that the defect held. A relaxation stops, often at its first step in the second functional, once it is predicted to gain under 4 meV more in the first or 8 meV in the second (16 after its first step), and that gain is counted. One that runs out of steps may have up to 50 meV left. The size correction (after Kumagai and Oba) uses a static permittivity of 9.4. Of the structures in PBEsol, 4 began from random distortions, at a charge of 0. Where PBEsol left other forms near the best there, the lowest few were relaxed in r²SCAN too. That stage found no clearly lower state that is counted.", "An electron that might trap itself beside it wasn't sought.", "Only the nearest neighbours are listed, so longer bonds may be left out.", "Every value leaves out spin–orbit coupling, which in r²SCAN narrows the host's gap by 0.07 eV (5%).", "The host was relaxed with its symmetry kept. On a coarser k-mesh that both codes took, VASP's gap with the supercell's PAW files differs from our DFT code's in HSE06 by +0.004 eV (+0.2%), and in DD-RSH-CAM by +0.047 eV (+2.6%). The conduction-band bottom is set by our DFT code's gap, so depths below it from VASP's cells would change by as much against VASP's own.", "DD-RSH-CAM's share of exact exchange comes from the electronic permittivity in r²SCAN, and wasn't made self-consistent. Fitted to the screening in the random-phase approximation on r²SCAN's bands, its inverse range is 1.37 Å⁻¹.", "The search can still miss a lower structure. In 91 settled defects of a random sample, twelve further random starting structures at each charge that they held lowered the least energy at some Fermi level by over 0.1 eV in 11, in r²SCAN's first supercell. The median of those falls was 0.4 eV (17% of the gap), and the largest 1.9 eV. Counting unstable charges too, 27 of 424 states fell by over 0.1 eV. This record's values include no such further random structures.", "To scale any error here, 0.1 eV is 5.5% of this crystal's gap in HSE06. The tests and other runs of ours that the methods' notes cite mostly used earlier builds of the programs."], "on r²SCAN": ["Aligned by the mean electrostatic potential, HSE06's valence-band top lies 0.30 eV below r²SCAN's, and its conduction-band bottom 0.15 eV above r²SCAN's, whose gap is 1.37 eV with the supercell's settings. Unless it is said below, a deep level stays put while those edges move, so its depth changes by that edge's shift.", "With r²SCAN, VASP also relaxed the states that are stable or nearly so in a larger supercell, of 128 atoms whose images lie 13.5 Å apart, and corrected them likewise. That changed their energies by −0.17 eV at 0. In that cell they and the perfect crystal were last relaxed with four k-points in place of one, which by itself changed their energies by up to 0.01 eV. The results include those changes, while the structures are the first cell's. Any other charge takes the change of the nearest one that was repeated. Counting from the valence-band top, the first cell alone gave no level in the gap. A still larger cell might move the formation energy by up to as much again, either way.", "The defect is neutral at every Fermi level, with no level in the gap.", "At a charge of 0, it has 4 As at 2.27 Å, where B had 4 As at 2.07 Å.", "These energies put the crystal 23 meV per atom above its competing phases of other formulas, which is within the functional's error, so it is taken as level with them, which narrows the chemical potentials' range or fixes them.", "The chemical potentials rest on energies at 0 K in r²SCAN, by our DFT code, of the elements, the host and any competing phases, each relaxed within its symmetry and searched for lower magnetic states in small cells. Those phases were picked from lists of known and predicted crystals by earlier calculations and learned potentials' estimates, so one may have been missed. Unmeasured cells that seem to be only the host with a little of the guest weren't counted."], "on HSE06": ["Our DFT code then relaxed the perfect cell and one of the defect's structures in HSE06, on the same lattice. The perfect cell's atoms hardly moved. The valence-band top is the perfect cell's highest level, moved by HSE06's step from its k-point to the true top, and the gap of 1.8 eV is HSE06's by our DFT code.", "At each structure's end our DFT code searched for a lower electronic state, with the net spin free. The atoms were held in that search, so it can miss a state that is lower only once they have moved. For the states that count it found none more than 0.03 eV lower.", "With r²SCAN, VASP also relaxed the states that are stable or nearly so in a larger supercell, of 128 atoms whose images lie 13.5 Å apart, and corrected them likewise. That changed their energies by −0.17 eV at 0. In that cell they and the perfect crystal were last relaxed with four k-points in place of one, which by itself changed their energies by up to 0.01 eV. HSE06 wasn't run in that cell, and its energies at those charges are given the same changes. Any other charge takes the change of the nearest one that was repeated.", "The defect is neutral at every Fermi level, with no level found in the gap. No positive state was found to be stable in the gap. No negative state was found to be stable in the gap.", "Counting from the valence-band top, the study from r²SCAN's energies, in the same gap, has no level in the gap.", "At a charge of 0, it has 4 As at 2.29 Å, where B had 4 As at 2.07 Å.", "The defect's own relaxation in HSE06 gained 0.00 eV at 0."], "on DD-RSH-CAM": ["Our DFT code then relaxed the perfect cell and one of the defect's structures in DD-RSH-CAM, on the same lattice. The perfect cell's atoms hardly moved. The valence-band top is the perfect cell's highest level, moved by DD-RSH-CAM's step from its k-point to the true top, and the gap of 1.8 eV is DD-RSH-CAM's by our DFT code. DD-RSH-CAM's share of exact exchange falls from 100% at short range to 11% at long range, which is the inverse of the crystal's electronic permittivity, and is half way between at 0.3 Å.", "At each structure's end our DFT code searched for a lower electronic state, with the net spin free. The atoms were held in that search, so it can miss a state that is lower only once they have moved. For the states that count it found none more than 0.03 eV lower.", "With r²SCAN, VASP also relaxed the states that are stable or nearly so in a larger supercell, of 128 atoms whose images lie 13.5 Å apart, and corrected them likewise. That changed their energies by −0.17 eV at 0. In that cell they and the perfect crystal were last relaxed with four k-points in place of one, which by itself changed their energies by up to 0.01 eV. DD-RSH-CAM wasn't run in that cell, and its energies at those charges are given the same changes. Any other charge takes the change of the nearest one that was repeated.", "The defect is neutral at every Fermi level, with no level found in the gap. No positive state was found to be stable in the gap. No negative state was found to be stable in the gap.", "Counting from the valence-band top, the study from r²SCAN's energies, in HSE06's gap of 1.8 eV, has no level in the gap.", "At a charge of 0, it has 4 As at 2.28 Å, where B had 4 As at 2.07 Å.", "The defect's own relaxation in DD-RSH-CAM gained 0.01 eV at 0."]}, "run_times": ["HSE06 single point, with a search for lower states, in our DFT code (54 atoms): 76 s on 8 vCPUs (AMD EPYC).", "HSE06 relaxation, with a search for lower states, in our DFT code, 2 runs (54 atoms): 43 to 186 s each on 8 vCPUs (AMD EPYC).", "HSE06 band edges of the host in our DFT code (2 atoms): 4 s on 16 vCPUs (AMD EPYC).", "DD-RSH-CAM single point, with a search for lower states, in our DFT code (54 atoms): 85 s on 8 vCPUs (AMD EPYC).", "DD-RSH-CAM relaxation, with a search for lower states, in our DFT code, 2 runs (54 atoms): 68 to 138 s each on 8 vCPUs (AMD EPYC).", "DD-RSH-CAM band edges of the host in our DFT code (2 atoms): 4 s on 16 vCPUs (AMD EPYC).", "HSE06 single point of a reference in our DFT code, 2 runs (4 to 12 atoms): 18 to 23 s each on 8 vCPUs (AMD EPYC).", "r²SCAN single point, with a search for lower states, in our DFT code, 2 runs (54 atoms): 49 to 67 s each on 8 vCPUs (Intel Xeon).", "r²SCAN single point of a reference in our DFT code, 2 runs (4 to 12 atoms): 3 to 4 s each on 8 vCPUs (AMD EPYC)."]}